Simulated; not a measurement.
{"formula": "Dy2OS2", "space_group": "Pnma", "property": "point defect", "of": {"defect": "F on O's site"}, "method": {"name": "HSE06 supercell at one k-point, with the atoms held where r²SCAN left them after a search in PBEsol, and corrected for its size", "program": "VASP 6.6.1, with our DFT code for the band gap and the permittivities, and pydefect 0.10.1 for the correction"}, "notes": ["Charges from +1 to −1 were calculated, in a supercell of 80 atoms whose images lie 10.1 Å apart. There, at one mean-value k-point, away from Γ, VASP relaxed ten defect structures with PBEsol, and then, with r²SCAN, the best at each charge that the defect held. A relaxation stops, often at its first step in the second functional, once it is predicted to gain under 4 meV more in the first or 8 meV in the second, and that gain is counted. One that runs out of steps may have up to 50 meV left. The size correction (after Kumagai and Oba) uses a static permittivity of 15.3 to 18.1 by axis.", "Only the nearest neighbours are listed, so longer bonds may be left out.", "The remaining notes are on the crystal's structure and ground state.", "Dy is calculated as trivalent, with its 4f electrons held in the core, so their moment and levels are left out. Its PAW file is pslibrary's, regenerated with an added f projector that was set by agreement with VASP.", "The gap in r²SCAN is usually too narrow, but the 4f levels that are left out, above all Pr's and Tb's, can really lie inside a wide gap, and make the real one narrower still."], "caution": "Some of these results are doubtful; see the notes after them.", "structure": {"cell": {"a": 15.536, "b": 3.796, "c": 6.727}, "sites": [["Dy", "4c", 0.0408, 0.25, 0.2054], ["Dy", "4c", 0.1645, 0.25, 0.7557], ["O", "4c", 0.0307, 0.25, 0.8689], ["S", "4c", 0.3187, 0.25, 0.5454], ["S", "4c", 0.4004, 0.25, 0.0133]], "relaxed_in": "r²SCAN", "starting_structure": "a measured one from the Crystallography Open Database"}, "values": {"host_band_gap_eV": 3.13, "stable_charges": [1, 0], "further_charges_may_be_stable": true, "transition_levels": [{"charges": "+1/0", "above_valence_band_eV": 3.1, "below_conduction_band_eV": 0.03, "kind": "shallow donor"}]}, "ground_state": {"method": "r²SCAN", "program": "our DFT code", "energy_above_hull_meV_per_atom": 12, "magnetic_order_without_4f_moments": "none"}, "notes_on_the_results": {"notes": ["VASP then ran HSE06 on three of the defect's structures and on the perfect cell, with the atoms held. Those are the states that were stable in r²SCAN or might become so, and the hybrid hasn't tested any other charge. The valence-band top is the perfect cell's highest level, moved by r²SCAN's step from its k-point to the true top, and the gap of 3.1 eV is HSE06's by our DFT code. The 4f electrons of Dy are held in the core, so any band edge, level or trapping that they would bring is left out.", "As the Fermi level rises through the gap, the defect's charge goes from +1 to 0. (+1/0) is shallow: no deeper state of its electron was found, and a hydrogen-like model with a calculated band mass of 0.5 free-electron masses binds it by roughly 0.025 eV. No negative state was found to be stable in the gap (but no starting structure put a second electron into the first one's distortion).", "Counting from the valence-band top, the study from r²SCAN's energies, in the same gap, has (+1/0) at 3.09 eV. That study's energy at a charge of 0 isn't plain r²SCAN's, whose self-interaction tends to spread a carrier. The trapped electron's energy is taken from its orbital, as calculated in the same structure without that carrier. Not all of that study's levels are settled.", "At a charge of +1, it has 4 Dy at 2.37 to 2.41 Å and 2 O at 2.72 Å, where O had 4 Dy at 2.21 to 2.27 Å and 2 O at 2.76 Å.", "At a charge of −1 the extra electrons spread widely from each of the search's usual starting structures that settled in PBEsol, whose conduction band lies too low. So four distorted starting structures were relaxed again at a k-point where that band lies 0.08 eV higher. None gave a settled structure with those electrons localised in the gap. A DX centre isn't ruled out.", "A shallow level's depth isn't the hybrid's own, since the model takes its mass and permittivity from the study in r²SCAN. HSE06 often makes so wide a gap too narrow, by a few tenths of an eV or, in the widest, by over 2 eV, so levels may lie further from one edge or both than is given, and one just inside the true gap may be missed.", "Another form of this crystal is 3 meV per atom lower, so this one may be unstable to a distortion that this supercell can't hold."], "on_the_method": {"known_error": "Twenty donors' levels were 0.13 eV from measured ones on average, but the eight deeper than 0.1 eV were 0.3 off and the worst 1.2."}}, "run_times": {"this_property": ["Our DFT code, r²SCAN single point (20 atoms, 24 k-points): 19 s on 4 vCPUs (Intel Xeon).", "Our DFT code, HSE06 single point (20 atoms, 24 k-points): 2.0 min on 16 vCPUs (AMD EPYC).", "Our DFT code, r²SCAN single point with band energies (20 atoms, 64 k-points, bands at 4 k-points): 28 s on 4 vCPUs (Intel Xeon).", "Our DFT code, r²SCAN DFPT Γ-point phonons, permittivity and Born charges with their ground state (20 atoms, 40 k-points, 384-point k-mesh for the field's response in a reduced basis): 12 min on 16 vCPUs (AMD EPYC).", "pydefect, finite-size charge corrections, 15 runs: 1 to 3 s each on 4 vCPUs, summing to 29 s.", "Its runs, timed or not, include those on the perfect crystal, and the semilocal search for the defect's structures."]}}